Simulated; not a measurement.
{"formula": "Na3AgS2", "space_group": "Ibam", "property": "infrared spectrum", "method": {"name": "r²SCAN, from the harmonic vibrations at Γ and the Born charges", "program": "dft", "known_error": "In our tests of r²SCAN on 200 measured infrared and Raman lines of 41 crystals, half of the frequencies were within 1.6% and nine in ten within 7%, soft ones worst, but no intensity was compared with a measurement."}, "notes": ["By symmetry, the optical modes are 3Ag + 5B1g + 3B2g + 4B3g, seen in Raman spectra alone; 4B1u + 5B2u + 6B3u, seen in infrared spectra alone; and 3Au, seen in neither.", "Only a few kinds of bond are examined in naming a mode's motion, so it may also stretch others.", "The lines are at their harmonic, transverse frequencies. Stability away from Γ wasn't calculated. Intensities are areas, averaged over directions and for a mole of the formula as it's written. A relative one has the largest as 100, and is null where symmetry forbids the line. Brackets give the direction of the field that is absorbed. Only the main shares of the kinetic energy are given.", "The remaining notes are on the crystal's structure and ground state.", "r²SCAN puts Cu's and Ag's filled d levels too high, so such a compound's gap is typically 0.6 to 1.1 eV too narrow, and can close."], "caution": "The crystal's structure or ground state is in some doubt; see the notes after the results.", "structure": {"cell": {"a": 6.4, "b": 12.566, "c": 6.876}, "sites": [["Na", "4a", 0, 0, 0.25], ["Na", "8g", 0, 0.2665, 0.25], ["Ag", "4d", 0.5, 0, 0], ["S", "8j", 0.2302, 0.1313, 0]], "relaxed_in": "r²SCAN", "starting_structure": "a measured one from the Crystallography Open Database"}, "values": {"infrared_active_lines": 15, "strongest_line_cm-1": 229, "its_intensity_km_per_mol": 285, "total_intensity_km_per_mol": 1005, "highest_polar_longitudinal_frequency_cm-1": 339, "lines": [{"frequency_cm-1": 31, "symmetry": "Au", "relative_intensity": null, "raman_active": false, "kinetic_energy": "Ag 97%", "motion": "shifts AgS₂ groups"}, {"frequency_cm-1": 65, "symmetry": "B3u (∥ a)", "relative_intensity": 0, "raman_active": false, "kinetic_energy": "Ag 86%", "motion": "shifts AgS₂ groups"}, {"frequency_cm-1": 68, "symmetry": "B2u (∥ b)", "relative_intensity": 0, "raman_active": false, "kinetic_energy": "Ag 89%", "motion": "shifts AgS₂ groups"}, {"frequency_cm-1": 74, "symmetry": "B1u (∥ c)", "relative_intensity": 0, "raman_active": false, "kinetic_energy": "Ag 55%, Na 27%, S 18%", "motion": "bends AgS₂ groups"}, {"frequency_cm-1": 109, "symmetry": "B3u (∥ a)", "relative_intensity": 6, "raman_active": false, "kinetic_energy": "Na 36%, Ag 34%, S 31%"}, {"frequency_cm-1": 116, "symmetry": "B3g", "relative_intensity": null, "raman_active": true, "kinetic_energy": "Na 69%, S 31%"}, {"frequency_cm-1": 118, "symmetry": "B2u (∥ b)", "relative_intensity": 8, "raman_active": false, "kinetic_energy": "Na 38%, Ag 38%, S 23%"}, {"frequency_cm-1": 122, "symmetry": "B1u (∥ c)", "relative_intensity": 4, "raman_active": false, "kinetic_energy": "Na 98%"}, {"frequency_cm-1": 125, "symmetry": "B2g", "relative_intensity": null, "raman_active": true, "kinetic_energy": "Na 88%"}, {"frequency_cm-1": 132, "symmetry": "Au", "relative_intensity": null, "raman_active": false, "kinetic_energy": "Na 73%, S 24%"}, {"frequency_cm-1": 138, "symmetry": "B3g", "relative_intensity": null, "raman_active": true, "kinetic_energy": "Na 100%"}, {"frequency_cm-1": 139, "symmetry": "Ag", "relative_intensity": null, "raman_active": true, "kinetic_energy": "Na 87%"}, {"frequency_cm-1": 141, "symmetry": "B3u (∥ a)", "relative_intensity": 0, "raman_active": false, "kinetic_energy": "Na 94%"}, {"frequency_cm-1": 145, "symmetry": "B1g", "relative_intensity": null, "raman_active": true, "kinetic_energy": "S 57%, Na 43%", "motion": "turns AgS₂ groups"}, {"frequency_cm-1": 154, "symmetry": "B1u (∥ c)", "relative_intensity": 3, "raman_active": false, "kinetic_energy": "Na 98%"}, {"frequency_cm-1": 165, "symmetry": "B3g", "relative_intensity": null, "raman_active": true, "kinetic_energy": "Na 60%, S 40%"}, {"frequency_cm-1": 174, "symmetry": "B2g", "relative_intensity": null, "raman_active": true, "kinetic_energy": "Na 76%, S 24%"}, {"frequency_cm-1": 182, "symmetry": "B1g", "relative_intensity": null, "raman_active": true, "kinetic_energy": "Na 93%"}, {"frequency_cm-1": 195, "symmetry": "B3u (∥ a)", "relative_intensity": 44, "raman_active": false, "kinetic_energy": "Na 75%, S 24%"}, {"frequency_cm-1": 208, "symmetry": "B2g", "relative_intensity": null, "raman_active": true, "kinetic_energy": "S 64%, Na 36%", "motion": "turns AgS₂ groups"}, {"frequency_cm-1": 211, "symmetry": "B2u (∥ b)", "relative_intensity": 31, "raman_active": false, "kinetic_energy": "Na 90%"}, {"frequency_cm-1": 213, "symmetry": "Au", "relative_intensity": null, "raman_active": false, "kinetic_energy": "S 74%, Na 26%"}, {"frequency_cm-1": 215, "symmetry": "Ag", "relative_intensity": null, "raman_active": true, "kinetic_energy": "S 88%", "motion": "turns AgS₂ groups"}, {"frequency_cm-1": 220, "symmetry": "B1g", "relative_intensity": null, "raman_active": true, "kinetic_energy": "Na 91%"}, {"frequency_cm-1": 226, "symmetry": "B2u (∥ b)", "relative_intensity": 47, "raman_active": false, "kinetic_energy": "S 60%, Na 40%"}, {"frequency_cm-1": 229, "symmetry": "B1u (∥ c)", "relative_intensity": 100, "raman_active": false, "kinetic_energy": "S 51%, Na 49%"}, {"frequency_cm-1": 237, "symmetry": "B3g", "relative_intensity": null, "raman_active": true, "kinetic_energy": "Na 71%, S 29%"}, {"frequency_cm-1": 246, "symmetry": "B3u (∥ a)", "relative_intensity": 19, "raman_active": false, "kinetic_energy": "Na 60%, S 40%"}, {"frequency_cm-1": 254, "symmetry": "B1g", "relative_intensity": null, "raman_active": true, "kinetic_energy": "Na 62%, S 38%"}, {"frequency_cm-1": 277, "symmetry": "B1g", "relative_intensity": null, "raman_active": true, "kinetic_energy": "S 90%", "motion": "stretches Ag–S symmetrically"}, {"frequency_cm-1": 290, "symmetry": "Ag", "relative_intensity": null, "raman_active": true, "kinetic_energy": "S 98%", "motion": "stretches Ag–S symmetrically"}, {"frequency_cm-1": 310, "symmetry": "B3u (∥ a)", "relative_intensity": 51, "raman_active": false, "kinetic_energy": "S 70%, Ag 28%", "motion": "stretches Ag–S antisymmetrically"}, {"frequency_cm-1": 313, "symmetry": "B2u (∥ b)", "relative_intensity": 36, "raman_active": false, "kinetic_energy": "S 72%, Ag 27%", "motion": "stretches Ag–S antisymmetrically"}]}, "ground_state": {"method": "r²SCAN", "program": "dft", "energy_above_hull_meV_per_atom": 0, "magnetic_order": "none"}, "notes_on_the_results": {"notes": ["The Born charges, as means over directions and each element's atoms, are 1.02 for Na, 0.48 for Ag and −1.77 for S. A line's dipole needn't follow from the mean Born charges, since their principal values run from −0.09 to 1.16 for Ag.", "The remaining notes are on the crystal's structure and ground state.", "Learned potentials relaxed some other structures of this formula and put them higher, and DFT didn't calculate them, so one may still be lower."]}, "run_times": {"this_property": ["r²SCAN DFPT Γ-point phonons, permittivity and Born charges with their ground state (12 atoms, 72 k-points, further k-points of its own for the field's response): 49 s on 16 vCPUs (Intel Xeon)."]}}